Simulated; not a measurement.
{"formula": "Cd2(SO4)(OH)2", "space_group": "C2/c", "property": "point defect", "of": {"defect": "Mg on Cd's site"}, "method": {"name": "r²SCAN supercell at one k-point, searched from several starting structures in PBEsol, corrected for its size, and set against HSE06's band edges", "program": "VASP 6.6.1, with our DFT code for the band edges and the permittivity, and pydefect 0.10.1 for the correction"}, "notes": ["Charges from +2 to −2 were calculated, in a supercell of 88 atoms whose images lie 10.1 Å apart. There, at one mean-value k-point, away from Γ, VASP relaxed 17 defect structures with PBEsol, and then, with r²SCAN, the best at each charge that the defect held. A relaxation stops, often at its first step in the second functional, once it is predicted to gain under 4 meV more in the first or 8 meV in the second, and that gain is counted. One that runs out of steps may have up to 50 meV left. The size correction (after Kumagai and Oba) uses a static permittivity of 7.0 to 8.1 by axis.", "H₂ and O₂ are taken as no richer than at 1000 K and 1 bar, and all else is at 0 K.", "An electron that might trap itself beside it wasn't sought. Only the nearest neighbours are listed, so longer bonds may be left out. HSE06 often makes so wide a gap too narrow, by a few tenths of an eV or, in the widest, by over 2 eV, so levels may lie further from one edge or both than is given, and one just inside the true gap may be missed. The edges' error also passes into the formation energies of charged states, and of those with a shallow or localised carrier.", "The remaining notes are on the crystal's structure and ground state.", "The gap in r²SCAN is typically 20 to 30% too narrow, by our tests."], "caution": "Some of these results are doubtful; see the notes after them.", "structure": {"cell": {"a": 11.602, "b": 7.753, "c": 6.485, "beta": 116.74}, "sites": [["Cd", "8f", 0.2487, 0.0974, 0.1866], ["H", "8f", 0.0904, 0.1398, 0.6931], ["S", "4e", 0, 0.3132, 0.25], ["O", "8f", 0.0417, 0.2056, 0.108], ["O", "8f", 0.1093, 0.4248, 0.4058], ["O", "8f", 0.1816, 0.1335, 0.7995]], "relaxed_in": "r²SCAN", "starting_structure": "a calculated one from the Materials Project"}, "values": {"host_band_gap_eV": 4.57, "stable_charges": [0], "transition_levels": [], "formation_energy_with_fermi_level_at_valence_band_top_eV": {"0": 0.12}, "formation_energy_with_fermi_level_in_mid_gap_eV": 0.12, "growth_for_these_energies": {"favours_the_defect": "most", "chemical_potentials_from_elements_at_0_K_eV": {"Mg": -4.05, "Cd": -0.57}, "in_equilibrium_with": ["solid Mg(OH)₂ from the Materials Project", "solid Mg₃(SO₄)₂(OH)₂"]}}, "ground_state": {"method": "r²SCAN", "program": "our DFT code", "energy_above_hull_meV_per_atom": 0, "magnetic_order": "none"}, "notes_on_the_results": {"notes": ["Aligned by the mean electrostatic potential, HSE06's valence-band top lies 0.79 eV below r²SCAN's, and its conduction-band bottom 0.43 eV above r²SCAN's, whose gap is 3.35 eV with the supercell's settings. Unless it is said below, a deep level stays put while those edges move, so its depth changes by that edge's shift.", "At a charge of 0, it has 6 O at 2.05 to 2.28 Å and 2 H at 2.52 Å, where Cd had 6 O at 2.20 to 2.41 Å and 2 H at 2.62 Å. At a charge of +1 the defect has the localised hole. It is shared by two O, which close from 2.44 to 2.23 Å and hold 51% and 38% of its orbital.", "The following capture's numbers are only for information, and aren't settled, since the energy of one of its two charges isn't. At a charge of +1 the defect can capture an electron from the conduction-band bottom, which frees 3.84 eV. The atoms then move, by 3.7 amu^½ Å in mass-weighted distance, and give 1.40 eV to phonons, so the emission peaks at 2.45 eV. Of that relaxation, 0.39 eV is the correction for the cell's size, mostly for the ions' polarisation beyond it. The motion and its forces are only those within the cell. By the forces that set off that motion, the phonons' mean energy is 86 meV, and so the Huang–Rhys factor is 16. That makes the band 0.82 eV wide at half its height in the cold, and 0.85 eV at 300 K. The two states' parabolas cross 1.1 eV up, which is the classical barrier to capture without light. Any error in HSE06's gap passes into these energies.", "A hole traps itself beside it by 0.73 eV, and in the perfect crystal by 0.66 eV, so the defect hardly binds it, and the energy and levels at a charge of +1 aren't counted.", "These numbers aren't settled, and are only for information. With the Fermi level at the valence-band top, the formation energy came out at 1.56 eV at a charge of +2 and −0.61 eV at +1. A localised carrier's energy is from an orbital of the distorted cell without it, and moves with its band edge from r²SCAN to HSE06. Counted from the valence-band top, the runs put the level (+1/0) at 0.73 eV."], "on_the_method": {"known_error": "This sort of defect wasn't checked systematically, but donors' levels deeper than 0.1 eV were 0.4 eV from measured ones on average, and anion vacancies' 0.6 eV; formation energies were 0.5 eV off for Schottky and Frenkel pairs, nearly all in halides, and a like calculation of neutral oxygen vacancies was 0.8 eV off."}}, "run_times": {"this_property": ["Our DFT code, r²SCAN single point (22 atoms, 36 k-points): 15 s on 4 vCPUs (Intel Xeon).", "Our DFT code, HSE06 single point with band energies (22 atoms, 3×3×3 k-mesh, bands at 1 k-point): 52 s on 16 vCPUs (AMD EPYC).", "Our DFT code, r²SCAN single point with band energies (22 atoms, 75 k-points, bands at 4 k-points): 21 s on 4 vCPUs (Intel Xeon).", "Our DFT code, r²SCAN DFPT Γ-point phonons, permittivity and Born charges with their ground state (22 atoms, 36 k-points, further k-points of its own for the field's response): 46 s on 16 vCPUs (AMD EPYC).", "pydefect, finite-size charge corrections, 21 runs: 2 to 3 s each on 4 vCPUs, summing to 44 s.", "Its runs, timed or not, include those on the perfect crystal, and any on an element, but not those behind its hull of competing phases."]}}